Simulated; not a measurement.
{"formula": "K2Np3O8(TeO3)2", "space_group": "P-1", "property": "magnetic ground state among collinear orders", "method": {"name": "r²SCAN", "program": "dft", "known_error": "On compounds of Ce, Yb and the actinides in our tests, it told rightly whether a magnet has a net moment or is an antiferromagnet in 29 of 41, and gave moments to 30 of 43 that have no magnetic order."}, "notes": ["The moments are spins alone, and a site's is that within a sphere whose radius is about 0.4 of its atom's shortest bond.", "A label such as Np1 counts that element's sites, in the structure's order.", "The values with spin–orbit coupling rest on a further run, with no atom moved and the spins started along c. All the others leave it out. A small change in an actinide's spin doesn't show that the coupling matters little.", "A partly filled 5f shell has several states in r²SCAN, and a calculation can end in one that is up to 0.1 eV per atom above the lowest, with another gap and another ranking of the magnetic orders.", "The moments on neptunium are the spins alone, without the orbital moment, which opposes the spin and is usually as large or larger. The real moments on neptunium, and their order, may be quite different, or they may vanish.", "r²SCAN puts the filled 5f levels of neptunium too high and the empty ones too low, so the real gap may be much wider than r²SCAN's, as it was by 1.5 to 2 eV in our tests of three dioxides.", "With spin–orbit coupling a gap in r²SCAN is usually too narrow, so it needn't be nearer the real one than the gap without."], "caution": "Some of these results are doubtful; see the notes after them.", "structure": {"cell": {"a": 6.944, "b": 6.858, "c": 7.999, "alpha": 103.85, "beta": 101.18, "gamma": 99.39}, "sites": [["K", "2i", 0.2925, 0.6044, 0.1638], ["Np", "1a", 0, 0, 0], ["Np", "2i", 0.403, 0.8309, 0.7645], ["Te", "2i", 0.1554, 0.3155, 0.4845], ["O", "2i", 0.037, 0.2295, 0.9266], ["O", "2i", 0.0345, 0.7997, 0.7352], ["O", "2i", 0.19, 0.5948, 0.4866], ["O", "2i", 0.3188, 0.9935, 0.029], ["O", "2i", 0.3652, 0.2695, 0.3742], ["O", "2i", 0.4001, 0.0493, 0.6798], ["O", "2i", 0.3951, 0.6046, 0.8432]], "relaxed_in": "r²SCAN", "starting_structure": "a guess, made by putting other elements into another crystal's structure, and relaxing or resizing it with learned potentials"}, "values": {"magnetic_order": "antiferromagnetic", "kind_of_order_is_decided_in_this_method": true, "net_moment_μB_per_formula_unit": 0.0, "site_moments_μB": {"Np1": [0.84, -0.84], "Np2": [0.81, -0.81], "O1": [0.04, -0.04], "O6": [0.04, -0.04], "O7": [0.04, -0.04]}, "with_spin_orbit": {"sizes_of_spin_moments_μB": {"Np": 0.75}}, "without_it_on_the_same_k_points": {"sizes_of_spin_moments_μB": {"Np": 0.82}}, "list_of_orders": [{"order": "the ground state's order (spins opposed in all of the Np2–Np2 pairs at 3.77 Å, none of the Np1–Np2 pairs at 3.84 Å, all at 4.05 Å, none of the Np2–Np2 pairs at 5.57 Å and all at 5.94 Å)", "energy_meV_per_magnetic_atom": -2.2}, {"order": "spins opposed in all of the Np2–Np2 pairs at 3.77 Å, none of the Np1–Np2 pairs at 3.84 Å, all at 4.05 Å, all of the Np2–Np2 pairs at 5.57 Å and all at 5.94 Å", "energy_meV_per_magnetic_atom": -2.2}, {"order": "spins opposed in all of the Np2–Np2 pairs at 3.77 Å, none of the Np1–Np2 pairs at 3.84 Å, all at 4.05 Å, none of the Np2–Np2 pairs at 5.57 Å and none at 5.94 Å", "energy_meV_per_magnetic_atom": -2.2}, {"order": "parallel spins", "energy_meV_per_magnetic_atom": 0}]}, "ground_state": {"method": "r²SCAN", "program": "dft", "energy_above_hull_meV_per_atom": 0}, "notes_on_the_results": {"notes": ["By their coarse meshes of k-points, the list's energies can be several meV off.", "Spins are opposed in all of the Np2–Np2 pairs at 3.77 Å and in none of the Np1–Np2 pairs at 3.84 Å. The spins form alternating (111) layers, 3.2 Å apart.", "This is the lowest state found from 18 collinear starts. The list's distances and energies, per Np, are from rougher runs with fewer k-points, on the structure relaxed from parallel spins. With the full k-points, and relaxed only where that promised a gain, this state lies 2.2 meV per Np below parallel spins. Relaxing this order promised next to no gain, so its structure is the one to which the parallel start relaxed. The list leaves out further states, from −2.1 up.", "The ground state's band edges weren't searched for again with spin–orbit coupling, so its gap with that may be too wide."]}}